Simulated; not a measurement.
{"formula": "YTiRuSi2", "space_group": "I-4m2", "property": "Bader charges", "method": {"name": "r²SCAN, with Bader's analysis of the density", "program": "our DFT code", "known_error": "In our tests on over 100 crystals, our DFT code's and VASP's mean charges of an element differed by 0.01 e in the median, and by about 0.3 e at most, in perchlorates, where our DFT code's match a calculation with all the electrons."}, "notes": ["A Bader charge is not an oxidation state: in a salt it's usually smaller, and in an alloy it also counts how the atoms share the space.", "Our own script averages the atoms' charges, and gives any maximum of the density on a bond between two like atoms of a non-metal or metalloid to those atoms.", "Electrons between the atoms, as in an electride, count as an atom's unless the density has a maximum there."], "values": {"mean_charges_e": {"Y": 1.69, "Ti": 1.33, "Ru": -1.11, "Si": -0.95}, "mean_basin_volumes_Å3": {"Y": 15.1, "Ti": 10.3, "Ru": 21.3, "Si": 19.5}}, "structure": {"cell": {"a": 3.982, "c": 10.809}, "sites": [["Y", "2a", 0, 0, 0], ["Ti", "2c", 0, 0.5, 0.25], ["Ru", "2d", 0, 0.5, 0.75], ["Si", "4e", 0, 0, 0.3885]], "relaxed_in": "r²SCAN", "starting_structure": "a calculated one from the Alexandria database"}, "ground_state": {"method": "r²SCAN", "program": "our DFT code", "energy_above_hull_meV_per_atom": 24, "magnetic_order": "none"}, "run_times": {"this_property": ["Our DFT code, r²SCAN single point with Bader charges (5 atoms, 972 k-points): 14 s on 4 vCPUs (AMD EPYC)."]}}